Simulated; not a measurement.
{"formula": "Bi2FeO(SeO3)2Cl3", "space_group": "P2_1/m", "property": "relaxed structure and formation energy", "method": {"name": "r²SCAN+U+rVV10 (U = 2.5 eV on Fe)", "program": "dft", "known_error": "On oxides and halides with a U in our tests, it missed measured formation enthalpies by 0.03 eV per atom and volumes by 2% on average. Its competing phases and elements may have used any of our builds. Put on one zero, their energies agreed within 0.13 meV per atom in nine of ten, but about one magnetic run in fifty ended in another state."}, "notes": ["A learned potential took the relaxation's first steps, and DFT finished it. No distortion of lower symmetry was looked for, except any that an order of spins or orbitals brings, so the crystal may be unstable against one.", "The values with spin–orbit coupling rest on a further run, with no atom moved and the spins started along c. All the others leave it out. In our tests on four compounds of Pb, formation energies lay 0.12 eV per atom below measured enthalpies on average without the coupling, and 0.03 below with it.", "The hull is built from a list of measured and predicted phases of these elements, in the same method. Most of those were relaxed by a learned potential and then loosely by DFT, which in a few left the potential's cell as it was.", "The energies of the metals with a U, and of O₂, F₂ and Cl₂, each have a shift that is fitted to measured formation enthalpies.", "A label such as Bi1 counts that element's sites, in the structure's order.", "Our list of phases has no other structure of this formula, so none was compared.", "In our tests on oxides, the gap in r²SCAN with a U missed measured ones by 0.5 eV on average, and was about as often too wide as too narrow.", "r²SCAN+U+rVV10 can choose the wrong magnetic order, or give one to a crystal that really has none."], "values": {"formation_energy_eV_per_atom": -1.24, "energy_above_hull_meV_per_atom": 0, "band_gap_eV": 2.31, "gap_is_direct": false, "least_direct_gap_eV": 2.33, "density_g_per_cm3": 5.66, "volume_Å3_per_atom": 16.62, "magnetic_order": "antiferromagnetic", "kind_of_order_is_decided_in_this_method": true, "net_moment_μB_per_formula_unit": 0.0, "formation_energy_with_spin_orbit_eV_per_atom": -1.173, "band_gap_with_spin_orbit_eV": 2.21, "dimensions_of_bonding": 2, "is_polar": false, "nearest_neighbours_Å": {"Se–O": 1.67, "Fe–O": 1.98, "Bi–O": 2.28, "Bi–Cl": 2.63}, "neighbours": {"Bi1": "4 O (1 at 2.37, 2 at 2.48 and 1 at 2.57 Å) and 3 Cl (1 at 2.63 and 2 at 2.76 Å) [distorted BiO₄Cl₃ pentagonal bipyramid]", "Bi2": "4 O (2 at 2.28 and 2 at 2.40 Å), 5 Cl (1 at 2.81, 2 at 3.15 and 2 at 3.40 Å) and 2 Fe at 3.41 Å", "Fe": "6 O (2 at 1.98, 2 at 2.02 and 2 at 2.04 Å) [FeO₆ octahedron, angles 82 to 98°]", "Se1 and Se2": "3 O at 1.67 to 1.75 Å [SeO₃ trigonal pyramid]", "Cl1": "2 Bi at 2.63 and 2.81 Å (96° apart)", "Cl2": "3 Bi (1 at 2.76, 1 at 3.15 and 1 at 3.40 Å)", "O1 and O3": "1 Se at 1.67 to 1.69 Å and 1 Bi at 2.28 to 2.37 Å (Se–O–Bi 130 to 136°)", "O2": "2 Fe at 1.98 Å (128° apart) and 2 Bi at 2.28 and 2.57 Å", "O4 and O5": "1 Se at 1.73 to 1.75 Å, 1 Fe at 2.02 to 2.04 Å (Se–O–Fe 129°) and 1 Bi at 2.40 to 2.48 Å"}, "shortest_distances_of_other_pairs_Å": {"Fe–Fe": 3.56, "Bi–Se": 3.61}, "lowest_mixture_of_other_formulas": [{"formula": "Bi(SeO3)Cl", "space_group": "Pnma", "share_of_atoms": 0.4, "formation_energy_eV_per_atom": -1.16, "structure_is_from": "the Materials Project"}, {"formula": "Fe2O(SeO3)2", "space_group": "Pccn", "share_of_atoms": 0.367, "formation_energy_eV_per_atom": -1.26, "structure_is_from": "the Materials Project"}, {"formula": "BiCl3", "space_group": "Cmc2_1", "share_of_atoms": 0.133, "formation_energy_eV_per_atom": -1.146, "structure_is_from": "our own calculations"}, {"formula": "BiOCl", "space_group": "P4/nmm", "share_of_atoms": 0.1, "formation_energy_eV_per_atom": -1.484, "structure_is_from": "the Materials Project"}], "energy_above_that_mixture_meV_per_atom": -13}, "measured": ["Measured at 90 K: a = 8.570 Å, b = 7.137 Å, c = 8.604 Å and β = 107.09° (Berdonosov et al., Inorganic Chemistry, 2014; COD 4338416). The relaxed volume is 0.9% smaller. In the measured cell, the relaxed fractional coordinates put every atom within 0.10 Å of its measured place.", "Measured: volume 16.77 Å³/atom (90 K, diffraction)."], "structure": {"cell": {"a": 8.518, "b": 7.123, "c": 8.599, "beta": 107.11}, "sites": [["Bi", "2e", 0.2176, 0.25, 0.7717], ["Bi", "2e", 0.3083, 0.25, 0.2605], ["Fe", "2a", 0, 0, 0], ["Se", "2e", 0.7584, 0.25, 0.6781], ["Se", "2e", 0.8935, 0.25, 0.2889], ["Cl", "2e", 0.48, 0.25, 0.0275], ["Cl", "4f", 0.3824, 0.0142, 0.6182], ["O", "2e", 0.099, 0.25, 0.3759], ["O", "2e", 0.1059, 0.25, 0.0187], ["O", "2e", 0.934, 0.25, 0.6288], ["O", "4f", 0.1294, 0.5616, 0.8436], ["O", "4f", 0.2068, 0.562, 0.185]], "relaxed_in": "r²SCAN+U+rVV10 (U = 2.5 eV on Fe)", "before_relaxation": {"source": "a measured one from the Crystallography Open Database", "space_group": "P2_1/m", "cell": {"a": 8.57, "b": 7.137, "c": 8.604, "beta": 107.09}, "sites": [["Bi", "2e", 0.2251, 0.25, 0.7661], ["Bi", "2e", 0.298, 0.25, 0.2585], ["Fe", "2a", 0, 0, 0], ["Se", "2e", 0.762, 0.25, 0.6778], ["Se", "2e", 0.8918, 0.25, 0.2856], ["Cl", "2e", 0.4754, 0.25, 0.0229], ["Cl", "4f", 0.3828, 0.0153, 0.6201], ["O", "2e", 0.0939, 0.25, 0.3743], ["O", "2e", 0.1044, 0.25, 0.0222], ["O", "2e", 0.9345, 0.25, 0.6261], ["O", "4f", 0.1287, 0.5628, 0.8443], ["O", "4f", 0.204, 0.5615, 0.1861]]}}, "notes_on_the_results": {"notes": ["Through its 3 Cl and 4 O, Bi1 shares edges with 2 Bi and 2 Fe, and corners with 2 Bi and 3 Se. Through its 5 Cl and 4 O, Bi2 shares edges with 4 Bi and 2 Fe, and corners with 2 Bi and 3 Se. Through its 6 O, Fe shares edges with 4 Bi, and corners with 2 Fe (Fe–O–Fe 128°) and 4 Se. Through its 3 O, each Se shares corners with 3 Bi and 2 Fe.", "The strongest bonds, judged by their lengths, form layers, and the shortest contact between those is Se–O at 2.84 Å.", "The formation energy is relative to rhombohedral Bi, Fe's fitted energy, trigonal Se, Cl₂'s fitted energy and O₂'s fitted energy.", "The relaxed crystal is itself among the listed phases, one from the Materials Project, and the Materials Project or the COD lists a sample in its space group.", "Occupations of the d shells' natural orbitals, out of 1 for each spin, with U = 2.5 eV on Fe: Fe, majority 1.00 × 2, 0.99 × 3 and minority 0.27, 0.25, 0.09 × 2, 0.07.", "The band gap is indirect, from the zone-boundary point k = (0.5, 0.5, −0.5) to the zone-boundary point k = (0, 0.5, 0.5). The least direct gap lies at the zone-boundary point k = (0.5, 0.5, −0.5). Here k is in the reciprocal axes of the conventional cell."]}, "run_times": {"relaxation_and_ground_state": ["The learned potential PET-OMat, first guess at the structure, which DFT may not use (30 atoms): 12 s on 4 vCPUs (AMD EPYC).", "r²SCAN+U+rVV10 single point (30 atoms, 24 k-points, spin-polarised): 15 s on 16 vCPUs (AMD EPYC).", "r²SCAN+U+rVV10 relaxation (30 atoms, 24 k-points, spin-polarised, 10 steps): 45 s on 16 vCPUs (AMD EPYC).", "r²SCAN+U+rVV10 single point, 17 runs: from 8 s (30 atoms, 24 k-points, light settings) to 34 s (30 atoms, 24 k-points, spin-polarised) on 16 vCPUs (AMD EPYC), summing to 5.0 min.", "r²SCAN+U+rVV10 search for the lowest filling of the orbitals (30 atoms, 6 k-points, spin-polarised, light settings): 2.9 min on 4 vCPUs (AMD EPYC).", "r²SCAN+U+rVV10 relaxation, 4 runs (30 atoms, spin-polarised): from 38 s (90 k-points, 2 steps) to 78 s (24 k-points, 10 steps) on 16 vCPUs (AMD EPYC), summing to 3.7 min.", "r²SCAN+U+rVV10 single point with band energies, 5 runs (30 atoms, spin-polarised): from 20 s (18 k-points, bands at 15 k-points) to 90 s (90 k-points, bands at 76 k-points) on 16 vCPUs (AMD EPYC), summing to 5.2 min.", "r²SCAN+U+rVV10+SOC single point with band energies (30 atoms, 18 k-points, bands at 15 k-points): 47 s on 16 vCPUs (AMD EPYC).", "Together these used 4.4 vCPU-hours."]}}